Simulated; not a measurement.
{"formula": "HfZr2Zn2", "space_group": "P4/mbm", "property": "plasma frequency and Fermi velocity", "method": {"name": "r²SCAN", "program": "The DFT code and BoltzTraP2 26.3.1", "known_error": "In our tests on 28 metals, its plasma frequencies missed the measured ones by 13% in the median and were mostly too high, most of all in the magnets Fe and FeSn, at 1.7 and 2.6 times the measured."}, "notes": ["BoltzTraP2 interpolated the bands from 686 irreducible k-points. The sums over the Fermi surface are at 300 K, without spin–orbit coupling. The plasma frequency is Drude's, unscreened. All electrons are taken to have one mean free path λ, which isn't calculated. Correlations that make electrons heavier are left out.", "These are the figures of the magnetic order that is given, and can change much with that order."], "caution": "The crystal's structure or ground state is in some doubt; see the notes after the results.", "values": {"plasma_frequency_eV": 3.5, "rms_fermi_velocity_1e5_m_per_s": 2.72, "resistivity_times_mean_free_path_1e-16_ohm_m2": 12.4, "lowest_plasma_frequency_eV": 2.57, "highest_plasma_frequency_eV": 4.85, "resistivity_times_mean_free_path_along_best_axis_1e-16_ohm_m2": 6.94, "resistivity_times_mean_free_path_along_worst_axis_1e-16_ohm_m2": 20.4, "spin_polarisation_of_current_percent": 37}, "structure": {"cell": {"a": 7.568, "c": 3.409}, "sites": [["Hf", "2a", 0, 0, 0], ["Zr", "4h", 0.1772, 0.6772, 0.5], ["Zn", "4g", 0.3797, 0.8797, 0]], "relaxed_in": "r²SCAN", "starting_structure": "a calculated one from the Alexandria database"}, "ground_state": {"method": "r²SCAN", "program": "dft", "energy_above_hull_meV_per_atom": 75, "magnetic_order": "ferromagnetic", "kind_of_order_is_decided_in_this_method": false}, "notes_on_the_results": {"notes": ["The plasma frequency is 2.57 eV in the ab plane and 4.85 along c, with a root mean square of 3.50.", "The resistivity times λ is 20.4 × 10⁻¹⁶ Ω m² in the ab plane and 6.94 along c, with a harmonic mean of 12.4.", "The mean plasma frequency is 2.90 eV for the majority spin and 1.97 eV for the minority spin, which add in squares. In these sums the two spins have 0.52 and 0.72 states per eV and atom, with root-mean-square velocities of 3.49 and 2.00 × 10⁵ m/s. With one relaxation time, the current's spin polarisation is 37%, in favour of the majority spin.", "The remaining notes are on the crystal's structure and ground state.", "The magnetic order is undecided, since the lowest states are too close to rank with confidence. DFT often gives a metal weak moments that the real one lacks, so this one's may not be real."]}, "run_times": {"this_property": ["r²SCAN single point with band energies, 7 runs (10 atoms, 450 k-points, spin-polarised): from 12 s (bands at 54 k-points) to 77 s (bands at 320 k-points) on 16 vCPUs, summing to 4.4 min.", "BoltzTraP2, band interpolation and Boltzmann transport, 4 runs (10 atoms, 23 bands): from 5 s (54 irreducible k-points) to 10 s (686 irreducible k-points) on 4 vCPUs (AMD EPYC), summing to 29 s.", "Together these used 73 vCPU-minutes."]}}